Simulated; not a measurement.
{"formula": "ReB4", "space_group": "P6_3/mmc", "property": "the elastic constants, and the bulk, shear and Young's moduli", "method": {"name": "small strains, starting from the crystal as relaxed in revTPSS", "program": "VASP 6.6.1", "run_in": "revTPSS", "as_run": ["VASP strained the relaxed crystal, in revTPSS."], "in_general": "The cell is strained slightly along each independent direction, its atoms are relaxed, and the elastic constants are read from the stresses, in the ground state's own method and magnetic order. The moduli are Hill's means for a dense polycrystal at 0 K. They say how a perfect crystal gives at first, and nothing of when it yields or breaks. Our DFT code, VASP or ABINIT gives the forces and stresses, and our own scripts fit the constants to them. Outside our DFT code they also relax the atoms, and they correct VASP's stress for its cutoff."}, "notes": ["VASP strained the relaxed crystal, in revTPSS."], "structure": {"cell": {"a": 2.908, "c": 10.8}, "sites": [["Re", "2c", "1/3", "2/3", 0.25], ["B", "4f", "1/3", "2/3", 0.0421], ["B", "4f", "1/3", "2/3", 0.6154]], "relaxed_in": "revTPSS", "starting_structure": "a guess, made by putting its elements into the structure of WB4 from the Open Quantum Materials Database"}, "values": {"bulk_modulus_in_GPa": 328, "shear_modulus_in_GPa": 234, "Young's_modulus_in_GPa": 566}, "notes_on_the_results": {"notes": ["Elastic constants in GPa (atoms relaxed under strains of about 2%, x along a and y in the plane of a and b): C₁₁ = 595, C₁₂ = 144, C₁₃ = 126, C₃₃ = 1050, C₄₄ = 187.", "A polycrystal, by Hill's mean: bulk modulus 328 GPa, shear modulus 234 GPa, Young's modulus 566 GPa, Poisson's ratio 0.21."]}, "run_times": {"this_calculation": ["The learned potential PET-OMat, finite-difference Hessian to precondition DFT's relaxation, 4 runs (10 atoms): 10 to 11 s each on 4 vCPUs (AMD EPYC), summing to 42 s.", "VASP, revTPSS relaxation in a fixed cell for the elastic constants, 2 runs (10 atoms, 2,400 k-points, 3 steps): 2.7 to 3.4 min each on 16 vCPUs (AMD EPYC).", "VASP, revTPSS relaxation in a fixed cell for the elastic constants, 2 runs (10 atoms, 2,400 k-points, 4 steps): 5.6 to 8.1 min each on 32 vCPUs (AMD EPYC).", "Together these used 9.0 vCPU-hours."]}}